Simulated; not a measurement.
{"formula": "Mo2MnB2", "space_group": "P4/mbm", "property": "a calculation that gave no result", "of": {"calculation": "magnetocrystalline anisotropy", "settings": {"functional": "r2SCAN", "self-consistent": false}}, "method": {"name": "magnetocrystalline anisotropy, for the crystal as relaxed in r²SCAN", "program": "dft"}, "notes": ["The remaining notes are on the crystal's structure and ground state.", "r²SCAN can give a metal moments that are too large, or that the real one lacks, and can choose the wrong order."], "caution": "The crystal's structure or ground state is in some doubt; see the notes after the results.", "structure": {"cell": {"a": 5.81, "c": 3.158}, "sites": [["Mo", "4g", 0.1775, 0.6775, 0], ["Mn", "2b", 0, 0, 0.5], ["B", "4h", 0.3878, 0.8878, 0.5]], "relaxed_in": "r²SCAN", "starting_structure": "a calculated one from the Materials Project"}, "ground_state": {"method": "r²SCAN", "program": "dft", "energy_above_hull_meV_per_atom": 0, "magnetic_order": "antiferromagnetic"}, "notes_on_the_results": {"notes": ["The anisotropy is not settled, since the spins' response to spin–orbit coupling comes out unstable. An unstable response may be the method's fault, or the calculated collinear order may be no minimum.", "The remaining notes are on the crystal's structure and ground state.", "Learned potentials relaxed some other structures of this formula and put them higher, and DFT didn't calculate them, so one may still be lower.", "In its magnetic order, a distortion strains the crystal by up to 0.2%, which is averaged out in the structure that is given."]}, "run_times": {"this_calculation": ["r²SCAN single point with force-theorem magnetic anisotropy, stopped by an error, 3 runs (20 atoms, 216 k-points, spin-polarised): 57 to 91 s each on 16 vCPUs (AMD EPYC), summing to 3.9 min."]}}